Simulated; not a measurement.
{"formula": "Li8Sb2Te", "space_group": "Immm", "property": "spin–orbit splittings at the band edges", "method": {"name": "r²SCAN with spin–orbit coupling", "program": "dft", "known_error": "In our tests on 11 semiconductors with no atom heavier than tellurium, r²SCAN's split-off energies were typically 5% under the measured ones (in Carrier and Wei, arXiv:cond-mat/0403409), while its gaps are usually too narrow, and its spin splittings have had only one test against measurement (Sakano et al., arXiv:1205.3005)."}, "notes": ["The bands, and so the gap, were made self-consistent with spin–orbit coupling, with no atom moved.", "The crystal has an inversion, which with time reversal keeps every level twofold, so no band's spins are split.", "Coordinates of k are in the reciprocal axes of the conventional cell.", "The remaining notes are on the crystal's structure and ground state.", "The gap in r²SCAN is typically 20 to 30% too narrow, by our tests.", "With spin–orbit coupling a gap in r²SCAN is usually too narrow, so it needn't be nearer the real one than the gap without."], "structure": {"cell": {"a": 4.646, "b": 6.481, "c": 14.038}, "sites": [["Li", "4g", 0, 0.2785, 0], ["Li", "4i", 0, 0, 0.1846], ["Li", "8l", 0, 0.236, 0.3435], ["Sb", "4j", 0.5, 0, 0.324], ["Te", "2b", 0, 0.5, 0.5]], "relaxed_in": "r²SCAN", "starting_structure": "a calculated one from the Alexandria database"}, "values": {"r²SCAN_gap_without_the_coupling_eV": 1.31, "r²SCAN_gap_with_the_coupling_eV": 1.18, "valence_top_at": "Γ", "conduction_bottom_at": "zone-boundary point k = (0, 0, 1)", "valence_spin_splitting_meV": 0, "valence_spin_splitting_coefficient_α_eV_Å": 0, "conduction_spin_splitting_meV": 0, "conduction_spin_splitting_coefficient_α_eV_Å": 0}, "ground_state": {"method": "r²SCAN", "program": "dft", "energy_above_hull_meV_per_atom": 23, "magnetic_order": "none"}, "notes_on_the_results": {"notes": ["Without the coupling, neither edge is a threefold level that lies clear of the other bands, so no split-off energy is given."]}, "run_times": {"this_property": ["r²SCAN+SOC single point with band energies (11 atoms, 48 k-points, with a search for the band edges over many further k-points): 12 s on 16 vCPUs (AMD EPYC)."]}}